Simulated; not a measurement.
{"formula": "BiIn3Te6", "space_group": "P2_1/m", "property": "refractive index and optical absorption", "method": {"name": "r²SCAN+rVV10 by independent particles, moved to HSE06's gap, without excitons, local fields, phonons or spin–orbit coupling", "program": "dft", "known_error": "In our tests on 54 crystals with direct gaps over 1.2 eV, it missed the refractive index measured below the gap by 3% on average, while Abbe numbers were about a quarter too high, and absorption near the edge was often only half the measured."}, "notes": ["Coordinates of k are in the reciprocal axes of the conventional cell.", "The remaining notes are on the crystal's structure and ground state.", "Without spin–orbit coupling, the gap in r²SCAN+rVV10 of a compound of Pb, Bi or Po can be far wider than the real one, as it is in PbTe and Bi₂Te₃."], "caution": "Some of these results are doubtful; see the notes after them.", "values": {"refractive_index_at_long_wavelengths": 4.39, "electronic_permittivity": 19.3, "refractive_index_at_589_nm": 4.26, "refractive_index_at_589_nm_by_polarisation": {"at 11° from a": 4.03, "along b": 4.16, "at 38° from c": 4.65}, "birefringence_at_long_wavelengths": 0.86, "birefringence_at_589_nm": 0.622, "abbe_number": null, "onset_of_direct_absorption_at_1_per_μm_eV": 0.67, "onset_above_band_gap_eV": 0.43, "onset_of_direct_absorption_at_10_per_μm_eV": 1.0, "direct_absorption_at_589_nm_per_μm": 45, "efficiency_of_an_ideal_solar_cell_0.5_μm_thick_by_direct_absorption_percent": 2.3}, "structure": {"cell": {"a": 12.458, "b": 4.265, "c": 13.889, "beta": 116.92}, "sites": [["Bi", "2e", 0.2268, 0.25, 0.2398], ["In", "2e", 0.2086, 0.25, 0.9373], ["In", "2e", 0.4576, 0.25, 0.6641], ["In", "2e", 0.8454, 0.25, 0.3108], ["Te", "2e", 0.0066, 0.25, 0.7225], ["Te", "2e", 0.2067, 0.25, 0.5665], ["Te", "2e", 0.4352, 0.25, 0.1875], ["Te", "2e", 0.6366, 0.25, 0.5903], ["Te", "2e", 0.6503, 0.25, 0.1016], ["Te", "2e", 0.8723, 0.25, 0.961]], "relaxed_in": "r²SCAN+rVV10", "starting_structure": "a calculated one from the Alexandria database"}, "ground_state": {"method": "r²SCAN+rVV10", "program": "dft", "energy_above_hull_meV_per_atom": 69, "magnetic_order": "none"}, "notes_on_the_results": {"notes": ["Every transition is moved up by 0.16 eV, which makes the least direct gap 0.66 eV, as in HSE06. The band gap in HSE06 is 0.24 eV, and without phonons nothing is absorbed between the two.", "The transition across r²SCAN+rVV10's least direct gap, at a point near k = (0.17, 0.18, −0.18), is weak: its Kane energy 2|p|²/m is 0.44 eV, as a mean over polarisations. The first transition at that point whose mean Kane energy is 1 eV or more lies 0.74 eV higher.", "The polarisations' onsets lie close together: their spread, from where one reaches 1 per μm to where all do, is 0.07 eV.", "Up to 8 eV, the mean ε₂, smoothed, has a peak of 21 at 2.7 eV.", "Light of 589 nm lies above the direct gap, so the index there is the real part of a complex one, which we haven't tested and which can change fast with the wavelength. The mean index doesn't rise from 656 nm to 486, where it is 4.62 and 4.09, so it has no Abbe number.", "Sunlight (AM1.5G) offers 69.0 mA/cm² above the band gap of 0.24 eV, of which a film 500 nm thick on a mirror, with no reflection at its front, absorbs 60.6 by direct transitions. With only the radiative loss of a perfect absorber with that gap, a film's efficiency would be 2.3%.", "Local fields would lower the index and the absorption most for light polarised perpendicular to its chains. If p, d or f levels of Bi and Te form a band edge, spin–orbit coupling mixes them, which can brighten a weak or forbidden transition, though not one that parity forbids.", "Spin–orbit coupling, which is left out, narrows the least direct gap by 0.25 eV, and may move the onsets by as much. A solar cell's efficiency could be far from this one.", "Spin–orbit coupling may invert these bands, which would make this spectrum's edge false.", "The onsets share the error of HSE06's gap. In our tests on 27 semiconductors to which it gave under 1 eV, HSE06 missed the measured gap by 0.2 eV on average."]}, "run_times": {"this_property": ["HSE06 single point with band energies, 5 runs (20 atoms, 18 k-points): from 63 s (bands at 11 k-points) to 78 s (bands at 10 k-points) on 32 vCPUs (AMD EPYC), summing to 5.9 min.", "r²SCAN+rVV10 single point with independent-particle optics, 2 runs (20 atoms, 60 k-points): 33 s (1 k-point for the optics, 33 empty bands) and 20 min (113 empty bands) on 16 vCPUs (AMD EPYC).", "Together these used 8.6 vCPU-hours."]}}